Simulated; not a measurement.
{"formula": "Nd(SO4)(OH)", "space_group": "P2_1/c", "property": "point defect", "of": {"defect": "Sm on Nd's site"}, "method": {"name": "HSE06 supercell at one k-point, with the atoms held where r²SCAN left them after a search in PBEsol, and corrected for its size, with the 4f electrons of Sm held in the core, as many as Sm³⁺ has", "program": "VASP 6.6.1, with our DFT code for the band gap and the permittivities, and pydefect 0.10.1 for the correction", "known_error": "This sort of defect wasn't checked systematically, but donors' levels deeper than 0.1 eV were 0.3 eV from measured ones on average, and anion vacancies' 0.5 eV; any level at which the 4f shell of Sm gains or loses an electron is missing, and so is any charge that needs one."}, "notes": ["Charges from +2 to −2 were calculated, in a supercell of 128 atoms whose images lie 9.6 Å apart. There, at one mean-value k-point, away from Γ, VASP relaxed 19 defect structures with PBEsol, and then, with r²SCAN, the best at each charge that the defect held. A relaxation stops, often at its first step in the second functional, once it is predicted to gain under 4 meV more in the first or 8 meV in the second, and that gain is counted. One that runs out of steps may have up to 50 meV left. The size correction (after Kumagai and Oba) uses a static permittivity of 7.7 to 10.5 by axis.", "An electron that might trap itself beside it wasn't sought.", "The remaining notes are on the crystal's structure and ground state.", "Nd is calculated as trivalent, with its 4f electrons held in the core, so their moment and levels are left out. Its PAW file is pslibrary's, regenerated with an added f projector that was set by agreement with VASP.", "The gap in r²SCAN is usually too narrow, but the 4f levels that are left out, above all Pr's and Tb's, can really lie inside a wide gap, and make the real one narrower still."], "caution": "Some of these results are doubtful; see the notes after them.", "structure": {"cell": {"a": 4.491, "b": 12.491, "c": 7.043, "beta": 111.34}, "sites": [["Nd", "4e", 0.1642, 0.0644, 0.3019], ["H", "4e", 0.2101, 0.6543, 0.9742], ["S", "4e", 0.4052, 0.1455, 0.8869], ["O", "4e", 0.198, 0.0687, 0.9488], ["O", "4e", 0.2278, 0.2455, 0.8185], ["O", "4e", 0.2363, 0.5852, 0.0413], ["O", "4e", 0.3014, 0.6654, 0.4386], ["O", "4e", 0.4717, 0.0963, 0.7157]], "relaxed_in": "r²SCAN", "starting_structure": "a measured one from the Crystallography Open Database"}, "values": {"stable_charges": null, "transition_levels": null}, "ground_state": {"method": "r²SCAN", "program": "our DFT code", "energy_above_hull_meV_per_atom": 0, "magnetic_order_without_4f_moments": "none"}, "notes_on_the_results": {"notes": ["VASP then ran HSE06 on four of the defect's structures and on the perfect cell, with the atoms held. Those are the states that were stable in r²SCAN or might become so, and the hybrid hasn't tested any other charge. The valence-band top is the perfect cell's highest level, moved by r²SCAN's step from its k-point to the true top, and the gap of 7.4 eV is HSE06's by our DFT code. The 4f electrons of Nd are held in the core, so any band edge, level or trapping that they would bring is left out.", "Its levels in HSE06 aren't settled, since the study in r²SCAN, with self-interaction taken out, traps a hole on it, and the hybrid binds it less than that study does, and by under 0.6 eV if at all, on a structure from that study.", "Counting from the valence-band top, the study from r²SCAN's energies, in the same gap, has (+1/0) at 1.06 eV; (0/−2) at 6.15 eV. That study's energy at a charge of +1 isn't plain r²SCAN's, whose self-interaction tends to spread a carrier. The trapped hole's energy is taken from its orbital, as calculated in the same structure without that carrier. Not all of that study's levels are settled.", "These further numbers aren't settled. By HSE06's own states, at +1, 0, −1 and −2, (+1/0) lies 0.28 eV above the valence-band top, and (0/−2) lies 1.22 eV below the conduction-band bottom."]}, "run_times": {"this_property": ["Our DFT code, r²SCAN single point (32 atoms, 24 k-points): 28 s on 4 vCPUs (Intel Xeon).", "Our DFT code, HSE06 single point with band energies (32 atoms, 12 k-points, bands at 4 k-points): 2.2 min on 16 vCPUs (Intel Xeon).", "Our DFT code, r²SCAN single point with band energies (32 atoms, 56 k-points, bands at 4 k-points): 10 s on 16 vCPUs (Intel Xeon).", "Our DFT code, r²SCAN DFPT Γ-point phonons, permittivity and Born charges with their ground state (32 atoms, 24 k-points): 18 min on 16 vCPUs (Intel Xeon).", "pydefect, finite-size charge corrections, 27 runs: 2 to 18 s each on 4 vCPUs, summing to 98 s.", "Its runs, timed or not, include those on the perfect crystal, and the semilocal search for the defect's structures."]}}